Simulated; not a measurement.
{"formula": "RbIn(SeO4)2", "space_group": "R-3", "property": "lattice thermal conductivity", "of": {"temperature_K": 300}, "method": {"name": "the phonons' Boltzmann equation with three-phonon, four-phonon and isotope scattering, and wave-like tunnelling between branches, on forces from r²SCAN", "program": "The DFT code, and phono3py 4.13, with our own scripts for the force constants, the four-phonon rates and the isotopes' scattering", "known_error": "In our test of r²SCAN near 300 K on 7 crystals with such strongly damped phonons, it was typically a factor of 1.4 from the measured value, and mostly too low. Our first tests had four-phonon rates from the quartic constants alone. With this record's method, on r²SCAN's or r²SCAN+rVV10's forces from the DFT code, 68 crystals' conductivities near 300 K lay a median of 12% above their measured values, and missed them by a factor of 1.3 on average. Most of those have no molecular ion."}, "notes": ["The crystal is taken as perfectly ordered, and any mixing of its elements on one kind of site, as in a solid solution, would usually lower the conductivity, and greatly if their masses differ widely.", "The conductivity is a mean over directions, for the perfect lattice as it is at 0 K, whether or not that survives to this temperature.", "The force constants were fitted to the forces in 118 randomly displaced supercells, with Born charges found by perturbation theory with r²SCAN.", "The strongest bonds set the cubic forces' share, which says little of a loosely held atom.", "The carriers' medians are weighted by the heat that each mode carries, and that of the free path needn't be the product of the other two. These medians follow whichever modes still carry the heat, so more scattering can raise them.", "The carriers' speed along a direction is only its part that way, and the figures that name no direction are of the mean.", "Branches are counted from the lowest at each wavevector.", "The phonons' mesh has 729 wavevectors, and a listed mode's share of the heat is that of all its equivalent wavevectors together. The modes nearest Γ also stand for the longer waves that the mesh misses, so their shares, and those of the lowest frequencies, depend on the mesh. The four-phonon rates are sampled at random, so the lifetime and share of a mode that is scattered mostly that way can be far off.", "Tunnelling between branches is in the conductivity, and is left out of the shares of the heat and of the medians.", "An element's sites are numbered in the order in which the structure lists them.", "Wavevectors q are in the reciprocal axes of the conventional cell.", "The remaining notes are on the crystal's structure and ground state.", "The gap in r²SCAN is typically 20 to 30% too narrow, by our tests."], "caution": "Some of these results are doubtful; see the notes after them.", "values": {"conductivity_W_per_m_K": 1.3, "conductivity_by_axis_W_per_m_K": {"a": 1.6, "b": 1.6, "c": 0.7}, "isotopically_pure_conductivity_W_per_m_K": 1.3, "conductivity_in_100_nm_grains_W_per_m_K": 1.1, "conductivity_by_axis_within_one_100_nm_grain_W_per_m_K": {"a": 1.4, "b": 1.4, "c": 0.62}, "frequency_below_which_heat_is_carried_in_100_nm_grains_cm-1": {"50%": 48, "90%": 194}, "percent_of_heat_by_the_lowest_three_branches_in_100_nm_grains": 61, "lattice_thermal_diffusivity_mm2_per_s": 0.66, "isochoric_heat_capacity_MJ_per_m3_K": 1.93, "heat_carriers": {"median_free_path_nm": 6.0, "median_speed_km_per_s": 1.8, "median_lifetime_ps": 3.0, "percent_of_heat_capacity_that_carries_half_the_heat": 1.9}, "heat_carriers_along_the_best_direction": {"median_speed_km_per_s": 1.5, "median_lifetime_ps": 2.8, "percent_of_heat_capacity_that_carries_half_the_heat": 1.2}, "heat_carriers_along_the_worst_direction": {"median_speed_km_per_s": 1.1, "median_lifetime_ps": 3.6, "percent_of_heat_capacity_that_carries_half_the_heat": 0.8}, "frequency_below_which_heat_is_carried_cm-1": {"50%": 40, "90%": 176}, "percent_of_heat_by_frequency_cm-1": {"0 to 50": 57, "50 to 100": 24, "100 to 150": 7, "150 to 200": 4, "200 to 250": 0, "250 to 300": 2, "300 to 350": 1, "350 to 400": 1, "400 to 450": 1, "over 450": 4}, "percent_of_heat_by_branch": {"1": 22, "2": 24, "3": 21, "4": 7, "5": 4, "6": 4, "7 to 36": 20}, "modes_that_carry_the_most_heat": [{"branch": 2, "at": "q = (1/9, 0, 1/3)", "equivalent_wavevectors": 6, "frequency_cm-1": 20, "speed_km_per_s": 2.1, "lifetime_ps": 34, "percent_of_heat": 4.6}, {"branch": 3, "at": "q = (0, 1/9, 1/3)", "equivalent_wavevectors": 6, "frequency_cm-1": 33, "speed_km_per_s": 3.5, "lifetime_ps": 11, "percent_of_heat": 4.1}, {"branch": 2, "at": "q = (1/9, 0, 0)", "equivalent_wavevectors": 6, "frequency_cm-1": 21, "speed_km_per_s": 2.6, "lifetime_ps": 13, "percent_of_heat": 3.2}, {"branch": 3, "at": "q = (1/9, 0, 0)", "equivalent_wavevectors": 6, "frequency_cm-1": 33, "speed_km_per_s": 3.9, "lifetime_ps": 5.8, "percent_of_heat": 3.2}, {"branch": 1, "at": "q = (1/9, 0, 1/3)", "equivalent_wavevectors": 6, "frequency_cm-1": 14, "speed_km_per_s": 1.8, "lifetime_ps": 29, "percent_of_heat": 2.8}, {"branch": 1, "at": "q = (1/9, 0, 0)", "equivalent_wavevectors": 6, "frequency_cm-1": 17, "speed_km_per_s": 2.2, "lifetime_ps": 12, "percent_of_heat": 2.1}, {"branch": 2, "at": "q = (1/9, 0, 2/3)", "equivalent_wavevectors": 6, "frequency_cm-1": 22, "speed_km_per_s": 1.8, "lifetime_ps": 29, "percent_of_heat": 2.1}, {"branch": 1, "at": "q = (0, 0, 1/3)", "equivalent_wavevectors": 2, "frequency_cm-1": 9, "speed_km_per_s": 2.0, "lifetime_ps": 68, "percent_of_heat": 1.6}], "heat_capacity_weighted_anharmonic_linewidth_percent_of_frequency": 4.0, "cubic_forces_at_classical_thermal_displacements_percent_of_harmonic": 16, "four_phonon_percent_of_heat_carrying_phonons_scattering": 15, "tunnelling_percent_of_conductivity": 19}, "structure": {"cell": {"a": 5.094, "c": 25.659}, "sites": [["Rb", "3a", 0, 0, 0], ["In", "3b", 0, 0, 0.5], ["Se", "6c", 0, 0, 0.2382], ["O", "6c", 0, 0, 0.3012], ["O", "18f", 0.012, 0.3127, 0.2167]], "relaxed_in": "r²SCAN", "starting_structure": "a calculated one, made by putting other elements into a structure from the Materials Project or the Crystallography Open Database and relaxing it with the learned potential PET-OMat"}, "ground_state": {"method": "r²SCAN", "program": "dft", "energy_above_hull_meV_per_atom": 0, "magnetic_order": "none"}, "notes_on_the_results": {"notes": ["The isotopes' scattering is by Tamura's formula, with each atom's density of modes from our own sum over 27,777 wavevectors, in place of phono3py's widths.", "The four-phonon rates are our own sum of the golden rule. Beside the quartic constants, their amplitude has the cubic ones in second order, which cancel much of the quartic term where stiff bonds swing.", "Resonances, which the three-phonon rates already count, are subtracted from the four-phonon ones, and a rate that then falls below zero is set to zero.", "The conductivity along c may not be converged, since the mesh of phonons has no more wavevectors along c than the coarser one that checks it.", "The conductivity would be 17% higher without four-phonon scattering, and unchanged in the relaxation-time approximation.", "Our own correction for the longest sound waves, which phono3py's mesh samples poorly, gives 9% of the conductivity.", "The grains' walls are taken to scatter every phonon. The conductivity in grains includes 0.24 W/(m K) of tunnelling, which was calculated again with the walls' scattering added to the modes' widths. The values by axis within one grain include tunnelling.", "Tunnelling isn't calculated again for the mean values without four-phonon scattering and with one isotope of each element, but is held at 0.24 W/(m K).", "By the fitted force constants, the lowest optical mode at Γ is 60 cm⁻¹, moving the atoms mostly along c, with 82% of its kinetic energy on Rb; and the lowest mode of the waves that double the cell, at q = (0, 1/2, 1), is 26 cm⁻¹, moving the atoms mostly along c, with 55% of its kinetic energy on Rb, 20% on O (10% on O2 and 10% on O1), 13% on Se and 11% on In. Under 40 cm⁻¹ the fit can be off by tens of cm⁻¹, and can hide a weak instability. A mode can be low because its atoms are heavy, so these shares needn't show which atom is held most loosely.", "At 300 K its phonons are strongly damped. Heat then also shifts their frequencies, which is left out, and can change the value by a third or more.", "A separate calculation of its harmonic spectrum, by frozen waves, found no imaginary mode at its own wavevectors."]}, "run_times": {"this_property": ["Drawing of randomly displaced supercells: 2 s on 4 vCPUs (AMD EPYC).", "r²SCAN single point, 62 runs: from 15 s (36 atoms, 6 k-points) to 49 s (60 atoms, 4 k-points) on 4 vCPUs (Intel Xeon), summing to 30 min.", "r²SCAN single point, 60 runs: from 4 s (48 atoms, 2×2×2 k-mesh) to 26 s (60 atoms, 2×2×2 k-mesh) on 16 vCPUs, summing to 9.6 min.", "r²SCAN DFPT permittivity and Born charges with their ground state (12 atoms, 49 k-points, further k-points of its own for the field's response): 9 s on 16 vCPUs (AMD EPYC).", "phono3py and our own script, phonon Boltzmann transport with three-phonon scattering and randomly sampled four-phonon processes, after a fit of force constants to given forces (12 atoms, 729 three-phonon q-points): 11 min on 16 vCPUs (AMD EPYC).", "Together these used 7.5 vCPU-hours."]}}